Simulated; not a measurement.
{"formula": "ZnMo2O7", "space_group": "P2_1", "property": "point defect", "of": {"defect": "F on O's site", "site": ["O", "2a", 0.2543, 0.7882, 0.409]}, "method": {"name": "r²SCAN supercell at one k-point, searched from several starting structures in PBEsol, corrected for its size, and set against HSE06's band edges", "program": "VASP 6.6.1, with our DFT code for the band edges and the permittivity, our DFT code for the search for higher spins, and pydefect 0.10.1 for the correction"}, "notes": ["The remaining notes are on the crystal's structure and ground state.", "In a wide-gap oxide of Ti, V, Nb, Ta, Mo or W, the gap in r²SCAN is typically 0 to 15% below the measured edge of absorption, by our tests."], "caution": "Some of these results are doubtful; see the notes after them.", "structure": {"cell": {"a": 5.303, "b": 8.843, "c": 7.757, "beta": 84.76}, "sites": [["Zn", "2a", 0.148, 0, 0.3988], ["Mo", "2a", 0.3249, 0.4749, 0.8893], ["Mo", "2a", 0.3853, 0.6155, 0.3385], ["O", "2a", 0.0248, 0.5058, 0.8195], ["O", "2a", 0.1965, 0.4894, 0.4658], ["O", "2a", 0.2543, 0.7882, 0.409], ["O", "2a", 0.3099, 0.0889, 0.5983], ["O", "2a", 0.4023, 0.2853, 0.8654], ["O", "2a", 0.3266, 0.5333, 0.1191], ["O", "2a", 0.4558, 0.0772, 0.244]], "relaxed_in": "r²SCAN", "starting_structure": "a calculated one from the Alexandria database"}, "values": {"host_band_gap_eV": 4.85, "stable_charges": [1, 0, -1], "transition_levels": [{"charges": "+1/0", "above_valence_band_eV": 3.51, "below_conduction_band_eV": 1.34}, {"charges": "0/-1", "above_valence_band_eV": 4.6, "below_conduction_band_eV": 0.25}], "formation_energy_with_fermi_level_at_valence_band_top_eV": {"+1": -2.23, "0": 1.28, "-1": 5.88}, "formation_energy_with_fermi_level_in_mid_gap_eV": 0.2, "growth_for_these_energies": {"favours_the_defect": "most", "chemical_potentials_from_elements_at_0_K_eV": {"F": -2.69, "O": -1.22}, "in_equilibrium_with": ["the phases into which the crystal would decompose, in its place", "solid MoO₃ from the Materials Project", "solid ZnMoO₄ from the Materials Project", "solid ZnF₂ from the Materials Project", "solid Mo₉O₂₆ from the Materials Project"]}, "unpaired_electrons": {"+1": 0, "0": 1, "-1": null}, "capture_of_a_carrier": {"charge_before": 0, "captures": "hole", "zero_phonon_line_eV": 3.51, "relaxation_energy_eV": 0.79, "mean_phonon_energy_meV": 89, "huang_rhys_factor": 8.8, "classical_barrier_to_nonradiative_capture_eV": 2.36, "emission_peak_if_radiative_eV": 2.73, "emission_width_at_300_K_eV": 0.64}}, "ground_state": {"method": "r²SCAN", "program": "our DFT code", "energy_above_hull_meV_per_atom": 52, "magnetic_order": "none"}, "notes_on_the_results": {"notes": ["Charges from +1 to −1 were calculated, in a supercell of 60 atoms whose images lie 9.8 Å apart. There, at one mean-value k-point, away from Γ, VASP relaxed 14 defect structures with PBEsol, and then, with r²SCAN, the best at each charge that the defect held. A relaxation stops, often at its first step in the second functional, once it is predicted to gain under 4 meV more in the first or 8 meV in the second, and that gain is counted. One that runs out of steps may have up to 50 meV left. The size correction (after Kumagai and Oba) uses a static permittivity of 6.3 to 8.3 by axis. Of three sites it is on the one that is lowest at a charge of +1, by 0.25 and 0.65 eV in PBEsol. Its other charges were started only there, and on another site its levels may differ. Of the seven sites that O has, only three were calculated.", "Aligned by the mean electrostatic potential, HSE06's valence-band top lies 0.84 eV below r²SCAN's, and its conduction-band bottom 0.35 eV above r²SCAN's, whose gap is 3.66 eV with the supercell's settings. Unless it is said below, a deep level stays put while those edges move, so its depth changes by that edge's shift.", "At a charge of +1, it has 1 Mo at 1.94 Å and 1 Zn at 2.09 Å, where O had 1 Mo at 1.74 Å and 1 Zn at 1.96 Å, and lies 0.4 Å off the site. At a charge of 0, with one unpaired electron and 62% of the atoms' spin on one Mo, it has 1 Mo at 1.99 Å and 1 Zn at 2.03 Å, where O had 1 Mo at 1.74 Å and 1 Zn at 1.96 Å, and lies 0.4 Å off the site. At a charge of −1, it has 1 Mo at 2.01 Å and 1 Zn at 2.04 Å, where O had 1 Mo at 1.74 Å and 1 Zn at 1.96 Å, and lies 0.5 Å off the site.", "These energies put the crystal 52 meV per atom above its competing phases of other formulas, so it is taken as level with them, which narrows the chemical potentials' range or fixes them.", "Where a closed shell's last filled and first empty orbitals lay close in energy and were at least partly localised, our DFT code relaxed it in r²SCAN both without spin and as a triplet. For the charge of −1, where they lay 0.20 eV apart, the triplet lies 0.28 eV higher than the closed shell once the spread carriers have moved with the band edges (0.08 eV lower before). So the spin at −1 is unsure in r²SCAN. No state with opposed spins and no net moment was sought.", "At a charge of 0 the defect can capture a hole from the valence-band top, which frees 3.51 eV. The atoms then move, by 2.7 amu^½ Å in mass-weighted distance, and give 0.79 eV to phonons, so the emission peaks at 2.73 eV. Of that relaxation, 0.31 eV is the correction for the cell's size, mostly for the ions' polarisation beyond it. The motion and its forces are only those within the cell. By the forces that set off that motion, the phonons' mean energy is 89 meV, and so the Huang–Rhys factor is 8.8. That makes the band 0.62 eV wide at half its height in the cold, and 0.64 eV at 300 K. The two states' parabolas cross 2.4 eV up, which is the classical barrier to capture without light. Any error in HSE06's gap passes into these energies. Stiff modes rule the phonons' mean energy, so the Huang–Rhys factor is a lower bound. The hole is taken from its band's edge, though by this method it first traps itself in this crystal, by 0.77 eV, which would lower the zero-phonon line by as much. In our tests in GaN, this method's emission peaks were 0.15 to 0.9 eV too low.", "F₂ and O₂ are taken as no richer than at 1000 K and 1 bar, and all else is at 0 K. With the Fermi level less than 2.23 eV above the valence-band top its energy is below zero, so it would form until it had pushed the Fermi level back. No growth is in equilibrium with so unstable a crystal. Its own atoms' chemical potentials are on average 0.05 eV higher than those that are used, and one element's may be many times that, which would shift the formation energies, but not the levels.", "The level (0/−1) lies inside r²SCAN's own conduction band, and would leave the gap if it moved with that edge to HSE06's. By this method, the last electron at a charge of −1 is bound hardly more deeply, if at all, than one that traps itself in the perfect crystal, which gains 0.72 eV with its self-interaction avoided. So it may belong or pass to the host, and that charge may not be stable. Only the nearest neighbours are listed, so longer bonds may be left out. In such a compound of Mo, HSE06's gap may be too wide as well as too narrow, and the levels' depths err with it. The edges' error also passes into the formation energies of charged states, and of those with a shallow or localised carrier.", "The remaining notes are on the crystal's structure and ground state.", "The crystal's relaxation moved far from the starting structure."], "on_the_method": {"known_error": "Twenty donors' levels were 0.15 eV from measured ones on average, but the seven deeper than 0.1 eV were 0.4 off and the worst 1.4; formation energies were 0.5 eV off for Schottky and Frenkel pairs, nearly all in halides, and a like calculation of neutral oxygen vacancies was 0.8 eV off."}}, "run_times": {"this_property": ["Our DFT code, r²SCAN single point (20 atoms, 36 k-points): 18 s on 4 vCPUs (AMD EPYC).", "Our DFT code, HSE06 single point with band energies (20 atoms, 20 k-points, bands at 4 k-points): 2.8 min on 16 vCPUs (Intel Xeon).", "Our DFT code, r²SCAN single point with band energies (20 atoms, 60 k-points, bands at 4 k-points): 26 s on 4 vCPUs (AMD EPYC).", "Our DFT code, r²SCAN DFPT Γ-point phonons, permittivity and Born charges with their ground state (20 atoms, 36 k-points, further k-points of its own for the field's response): 78 s on 16 vCPUs (AMD EPYC).", "pydefect, finite-size charge corrections, 16 runs: 2 to 3 s each on 4 vCPUs, summing to 37 s.", "Our DFT code, r²SCAN relaxation of a supercell's atoms, to compare its spins, 2 runs (60 atoms, 1 k-point): 2.9 min (3 steps) and 8.0 min (spin-polarised, 5 steps) on 4 vCPUs (Intel Xeon).", "Its runs, timed or not, include those on the perfect crystal, and any on an element, but not those behind its hull of competing phases."]}}